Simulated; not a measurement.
{"formula": "HgVO3", "space_group": "P-1", "property": "electric field gradients and quadrupole couplings", "method": {"name": "r²SCAN+rVV10", "program": "dft", "known_error": "These runs use's own PAW data, which differ from the ground state's."}, "notes": ["The gradients are for atoms at rest. Vzz is the tensor's principal value of largest size. A coupling is the size of eQVzz/h, for the isotope's tabulated quadrupole moment Q (Stone, IAEA, INDC(NDS)-0833, 2021). A site's number counts its element's sites in the structure's order.", "Spin–orbit coupling is left out, which can move the gradients at and beside Hg. In our tests it moved some heavy elements' by next to nothing, and Bi's in Bi₂Se₃ by over half.", "We haven't compared a gradient at Hg with measurement, so the known error doesn't cover it.", "The remaining notes are on the crystal's structure and ground state.", "In our tests on thirteen oxides of pentavalent V, the gap in r²SCAN was from 13% narrower than the measured one to 30% wider, and more often wider."], "caution": "Some of these results are doubtful; see the notes after them.", "structure": {"cell": {"a": 3.565, "b": 4.663, "c": 8.658, "alpha": 92.25, "beta": 102.72, "gamma": 89.64}, "sites": [["Hg", "2i", 0.1402, 0.1843, 0.423], ["V", "2i", 0.327, 0.6233, 0.1355], ["O", "2i", 0.2003, 0.4814, 0.909], ["O", "2i", 0.3351, 0.9671, 0.1506], ["O", "2i", 0.4146, 0.5169, 0.3284]], "relaxed_in": "r²SCAN+rVV10", "starting_structure": "a calculated one from the Materials Project"}, "values": {"sites": {"Hg": {"Vzz_1e21_V_per_m2": -54.4, "asymmetry": 0.17, "Vzz_axis": "towards a neighbouring O", "isotope": "201Hg", "quadrupole_coupling_size_MHz": 509, "highest_NQR_line_MHz": 256}, "V": {"Vzz_1e21_V_per_m2": -2.03, "asymmetry": 0.41, "isotope": "51V", "quadrupole_coupling_size_MHz": 2.55, "highest_NQR_line_MHz": 0.538}, "O1": {"Vzz_1e21_V_per_m2": -4.35, "asymmetry": 0.88, "isotope": "17O", "quadrupole_coupling_size_MHz": 2.69, "highest_NQR_line_MHz": 0.727}, "O2": {"Vzz_1e21_V_per_m2": 1.76, "asymmetry": 0.66, "isotope": "17O", "quadrupole_coupling_size_MHz": 1.09, "highest_NQR_line_MHz": 0.304}, "O3": {"Vzz_1e21_V_per_m2": 5.33, "asymmetry": 0.94, "isotope": "17O", "quadrupole_coupling_size_MHz": 3.3, "highest_NQR_line_MHz": 0.882}}}, "ground_state": {"method": "r²SCAN+rVV10", "program": "dft", "energy_above_hull_meV_per_atom": 0, "magnetic_order": "none"}, "notes_on_the_results": {"notes": ["Where the asymmetry is near 1, Vzz's sign and axis say little.", "The remaining notes are on the crystal's structure and ground state.", "Learned potentials relaxed some other structures of this formula and put them higher, and DFT didn't calculate them, so one may still be lower."]}, "run_times": {"this_property": ["r²SCAN+rVV10 single point with electric field gradients (10 atoms, 288 k-points): 31 s on 4 vCPUs (Intel Xeon)."]}}